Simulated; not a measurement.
{"formula": "BaAuIn", "space_group": "P-62m", "property": "orbital make-up of the electronic states", "method": {"name": "r²SCAN, with Löwdin's projections of the states", "program": "our DFT code", "known_error": "In our tests on 61 crystals, our DFT code and VASP agreed within 0.05 eV on a centre and 1 point on a share nine times in ten, but another choice of orbitals often changes a share by 10 to 60% of itself, and typically moves a centre by 0.1 eV, or by 0.3 for an early metal's d and 0.7 for a metal's p."}, "notes": ["Our DFT code projects the states on free atoms' orbitals, made orthogonal by Löwdin's method, and our own script averages over energy, so counts and shares are approximate.", "A shell's centre is the mean energy of the middle 80% of its filled states, over all its element's atoms, and its marks are the means around their 10% and 90% points. Its count includes its share of the bonds, so a formally empty shell has one too.", "Energies are from the Fermi level, and states are counted down to −12 eV, or −17 for Ba 5p, In 5s and In 5p. A shell may have gaps between its marks, so its centre is a mean and needn't be a level. Weight in a distant band can pull a mark far out, and the centre too.", "Densities of states are of both spins, and are converged to about 5%, except beside narrow peaks and in dips. Those at the Fermi level are averaged over about 0.1 eV, so beside a steep edge they take in its tail.", "The rest of the states lies in shells that aren't named, such as most elements' outer s, or in no orbital, as between the atoms. Most metals' empty p shells aren't projected on, so their neighbours' counts and shares take in part of that weight.", "The empty d shell of Ba is projected on for the shares, and not for the counts.", "The d shell of Ba is wide enough to take in part of the neighbours' states, so its weight at the Fermi level can be too high.", "These states are calculated without spin–orbit coupling, which would split Au 5d, Ba 5p and In 5p."], "caution": "The crystal's structure or ground state is in some doubt; see the notes after the results.", "structure": {"cell": {"a": 8.207, "c": 4.528}, "sites": [["Ba", "3f", 0.419, 0, 0], ["Au", "1a", 0, 0, 0], ["Au", "2d", "1/3", "2/3", 0.5], ["In", "3g", 0.773, 0, 0.5]], "relaxed_in": "r²SCAN", "starting_structure": "a calculated one from the Open Quantum Materials Database"}, "values": {"filled_shells": {"Ba 5p": {"electrons_per_atom": 6.0, "centre_eV": -13.86, "lower_mark_eV": -14.1, "upper_mark_eV": -13.4}, "Au 5d": {"electrons_per_atom": 9.7, "centre_eV": -4.57, "lower_mark_eV": -5.1, "upper_mark_eV": -4.1}, "In 5s": {"electrons_per_atom": 1.5, "centre_eV": -5.03, "lower_mark_eV": -7.7, "upper_mark_eV": -1.9}, "In 5p": {"electrons_per_atom": 2.5, "centre_eV": -2.14, "lower_mark_eV": -6.8, "upper_mark_eV": -0.2}}, "states_at_the_fermi_level_per_eV_per_atom": 0.62, "mean_states_per_eV_per_atom_in_ranges_from_the_fermi_level": {"−1.5 to 0 eV": 0.47, "−0.3 to 0 eV": 0.65, "0 to 0.3 eV": 0.54, "0 to 1.5 eV": 0.54}, "shares_at_the_fermi_level_percent": {"In 5p": 44, "Ba 5d": 37, "Au 5d": 4, "In 5s": 2, "the rest": 12}, "states_at_the_fermi_level_per_eV_per_atom_of_its_element": {"Ba 5d": 0.69, "Au 5d": 0.076, "In 5s": 0.043, "In 5p": 0.82}}, "ground_state": {"method": "r²SCAN", "program": "our DFT code", "energy_above_hull_meV_per_atom": 38, "magnetic_order": "none"}, "notes_on_the_results": {"notes": ["Within 1.5 eV of the Fermi level the density of states, per eV and atom and averaged over about 0.1 eV, is highest (0.73) at +1.25 eV. Within 1.5 eV of the Fermi level it is lowest (0.11) at the lower end of that range.", "The remaining notes are on the crystal's structure and ground state.", "Another structure of this formula, one built by analogy with a form of SrAuIn, in space group Pnma, lies 18 meV per atom below the crystal."]}, "run_times": {"this_property": ["Our DFT code, r²SCAN single point with density of states, 2 runs (9 atoms, 200 k-points, 1,500-point k-mesh for the density of states): 27 to 34 s each on 16 vCPUs (AMD EPYC).", "Of these, the runs added for the analysis of the shells (methods run: r²SCAN) used 7.2 vCPU-minutes.", "Of these, the runs added for the analysis of the Fermi level (methods run: r²SCAN) used 9.1 vCPU-minutes.", "A calculation may also rest on runs that weren't added for it."]}}